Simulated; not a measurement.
{"formula": "Cd(OH)2", "space_group": "P-3m1", "property": "lattice thermal conductivity", "of": {"temperature_K": 300}, "method": {"name": "the phonons' Boltzmann equation with three-phonon, four-phonon and isotope scattering, and wave-like tunnelling between branches, on forces from r²SCAN+rVV10", "program": "The DFT code, phono3py 4.13 and FourPhonon 1.3, with our own scripts for the force constants", "known_error": "In our tests near 300 K, some in PBEsol, crystals that were too anharmonic for this method or had imaginary modes came out at 0.3 to 4 times the measured value."}, "notes": ["The crystal is taken as perfectly ordered, and any mixing of its elements on one kind of site, as in a solid solution, would usually lower the conductivity, and greatly if their masses differ widely.", "Wavevectors q are in the reciprocal axes of the conventional cell.", "The remaining notes are on the crystal's structure and ground state.", "The gap of an oxide of Zn, Cd, In or tetravalent Sn in r²SCAN+rVV10 is often half the real one."], "caution": "Some of these results are doubtful; see the notes after them.", "values": {"conductivity_W_per_m_K": null}, "structure": {"cell": {"a": 3.502, "c": 4.568}, "sites": [["Cd", "1a", 0, 0, 0], ["O", "2d", "1/3", "2/3", 0.2418], ["H", "2d", "1/3", "2/3", 0.4532]], "relaxed_in": "r²SCAN+rVV10", "starting_structure": "a calculated one from the Materials Project"}, "ground_state": {"method": "r²SCAN+rVV10", "program": "dft", "energy_above_hull_meV_per_atom": 0, "magnetic_order": "none"}, "notes_on_the_results": {"notes": ["The conductivity isn't settled, since the calculation gives its phonons a mean width of 45.3% of their frequencies, counting none as over 100%, which is too wide for the method, whose limit is 8%. That width may be the method's error, since the crystal has stiff bonds, with phonons up to 3774 cm⁻¹, and where such bonds swing, as in a molecular ion, this method can overstate four-phonon scattering. Without four-phonon scattering, whose calculated rates are unsure once they are so high, the mean width would be 6.4%. The fitted force constants give no imaginary phonon.", "Much of the heat would pass by tunnelling between modes, which this method overestimates in a crystal of weakly bound layers, chains or molecules. The solution itself came to 3.03 W/(m K), as a mean over directions. That and the figures below may be far off, and count as no values. In our tests, crystals that were too anharmonic mostly came out at 0.4 to 0.9 times their measured conductivities, but CuI at 4 times. The force constants were fitted to the forces in 114 randomly displaced supercells, with Born charges found by perturbation theory with r²SCAN.", "By direction, the solution came to 2.87 W/(m K) in the plane of a and b, and 3.36 along c. Across weak bonds the value is the least sure: in three layered crystals, other random supercells moved it by 11 to 24%, and the ratio of the best direction to the worst by up to 37%.", "The heat capacity is 2.82 MJ/(m³ K). In displacements as large as classical thermal motion's, the cubic forces are 24% of the harmonic ones. The strongest bonds set that figure, which says little of a loosely held atom. Over all the modes, most of which carry little heat, the phonons' widths are on average 45.3% of their frequencies, and would be 6.4% without four-phonon scattering. Four-phonon collisions make 48% of the scattering of those that carry the heat.", "Half of the heat is carried by phonons below 64 cm⁻¹, and nine tenths below 141, in a spectrum that reaches 3774 and whose widest gap runs from 920 to 3731. Half is carried by free paths of over 9.9 nm, in modes that hold 1.0% of the heat capacity. Half is carried by phonons that are faster than 2.6 km/s, and half by those that live longer than 3.4 ps. These medians follow whichever modes still carry the heat, so more scattering can raise them.", "By frequency, in steps of 20 cm⁻¹ from zero, the shares of the heat are 6, 25, 15, 16, 11, 11, 6 and 6%, with 5% above 160. By branch, counted from the lowest at each wavevector, the first 6 carry 12, 27, 58, 1, 1 and 0%, and the other 9 together 1%.", "These are the 8 modes with the largest shares of the heat on this mesh of 2,475 wavevectors, each with its number of equivalent wavevectors, its frequency, speed and lifetime, and their joint share: branch 3 at q = (1/15, 0, 0), ×6, 36 cm⁻¹, 4.9 km/s, 19 ps, 8.8%; branch 3 at q = (0, 0, 1/11), ×2, 23 cm⁻¹, 3.4 km/s, 62 ps, 4.5%; branch 3 at q = (1/15, 0, 1/11), ×6, 41 cm⁻¹, 4.3 km/s, 13 ps, 3.9%; branch 3 at q = (0, 1/15, 1/11), ×6, 42 cm⁻¹, 4.4 km/s, 8.3 ps, 2.6%; branch 3 at q = (1/15, 1/15, 0), ×6, 62 cm⁻¹, 4.6 km/s, 8.3 ps, 2.5%; branch 2 at q = (1/15, 0, 0), ×6, 18 cm⁻¹, 2.4 km/s, 21 ps, 2.4%; branch 1 at q = (1/15, 0, 0), ×6, 14 cm⁻¹, 2.0 km/s, 28 ps, 2.2%; branch 3 at q = (1/15, 1/15, 1/11), ×12, 64 cm⁻¹, 4.3 km/s, 4.2 ps, 2.1%. The modes nearest Γ also stand for the longer waves that the mesh misses, so their shares, and those of the lowest frequencies, depend on the mesh. The four-phonon rates are sampled at random, so the lifetime and share of a mode that is scattered mostly that way can be far off.", "It would be 104% higher without four-phonon scattering, the same with one isotope of each element, and 1% lower by relaxation times, which treat every collision as resisting the flow. The rise without four-phonon scattering is more than those collisions' share suggests, partly since it rests on modes with little other scattering, which are sampled coarsely. Tunnelling between modes gives 36% of it, or 1.1 W/(m K), which is left out of the shares of the heat above. Our own correction for the longest sound waves, which phono3py's mesh samples poorly, gives 8% of the conductivity. In grains of 100 nm, whose walls scatter every phonon, it is 2.64 W/(m K), or 87% as much. That includes 1.1 W/(m K) of tunnelling, which was calculated again with the walls' scattering added to the modes' widths. Of the heat in those grains, tunnelling aside, half is carried below 74 cm⁻¹ and nine tenths below 148, and the lowest three branches carry 95%. With tunnelling, the conductivity within such a grain is 2.44 W/(m K) along a, 2.44 along b and 3.05 along c. Tunnelling isn't calculated again for the mean values without four-phonon scattering and with one isotope of each element, but is held at 1.1 W/(m K).", "By the fitted force constants, the lowest optical mode at Γ is 249 cm⁻¹, moving the atoms mostly perpendicular to c, with 97% of its kinetic energy on O; and the lowest mode of the waves that double the cell, at A, is 49 cm⁻¹, moving the atoms mostly perpendicular to c, with 82% of its kinetic energy on Cd and 18% on O. A mode can be low because its atoms are heavy, so these shares needn't show which atom is held most loosely.", "At 300 K its phonons are strongly damped. Heat then also shifts their frequencies, which is left out, and can change the value by a third or more. The widths and the four-phonon share may be too high, and the conductivity too low, since the crystal has stiff bonds, with phonons up to 3774 cm⁻¹, and where such bonds swing, as in a molecular ion, this method can overstate four-phonon scattering. Hydrogen's zero-point motion is large, and its effect on the force constants is left out. In our test, r²SCAN gave LiH 1.5 times its measured conductivity, and NaH 3 times a pressed pellet's.", "A separate calculation of its harmonic spectrum, by frozen waves, found no imaginary mode at its own wavevectors."]}, "run_times": {"this_property": ["Drawing of randomly displaced supercells: 1 s on 4 vCPUs (AMD EPYC).", "r²SCAN+rVV10 single point, 116 runs: from 6 s (20 atoms, 18 k-points) to 17 s (30 atoms, 18 k-points) on 4 vCPUs (AMD EPYC), summing to 21 min.", "r²SCAN+rVV10 single point, 2 runs (30 atoms, 3×3×3 k-mesh): 6 to 8 s each on 16 vCPUs (AMD EPYC).", "r²SCAN DFPT permittivity and Born charges with their ground state (5 atoms, 384 k-points, further k-points of its own for the field's response): 26 s on 4 vCPUs (AMD EPYC).", "phono3py and FourPhonon, phonon Boltzmann transport with three-phonon scattering and randomly sampled four-phonon processes, after a fit of force constants to given forces (5 atoms, 2,475 three-phonon q-points): 4.2 min on 16 vCPUs (AMD EPYC).", "Together these used 2.6 vCPU-hours."]}}